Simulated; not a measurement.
{"formula": "MgHgZn2Se4", "space_group": "I-42m", "property": "point defect", "of": {"defect": "Zn on Mg's site"}, "method": {"name": "HSE06 supercell at one k-point, with the atoms held where r²SCAN+rVV10 left them after a search in PBEsol, and corrected for its size", "program": "VASP 6.6.1, with our DFT code for the band gap and the permittivities, and pydefect 0.10.1 for the correction"}, "notes": ["Charges from +2 to −2 were calculated, in a supercell of 48 atoms whose images lie 10.9 Å apart. There, at one mean-value k-point, away from Γ, VASP relaxed 16 defect structures with PBEsol, and then, with r²SCAN+rVV10, the best at each charge that the defect held. A relaxation stops, often at its first step in the second functional, once it is predicted to gain under 4 meV more in the first or 8 meV in the second, and that gain is counted. One that runs out of steps may have up to 50 meV left. The size correction (after Kumagai and Oba) uses a static permittivity of 10.7 to 10.8 by axis.", "An electron that might trap itself beside it wasn't sought. Only the nearest neighbours are listed, so longer bonds may be left out.", "The remaining notes are on the crystal's structure and ground state.", "The gap in r²SCAN+rVV10 is typically 20 to 30% too narrow, by our tests.", "With spin–orbit coupling a gap in r²SCAN+rVV10 is usually too narrow, so it needn't be nearer the real one than the gap without."], "structure": {"cell": {"a": 5.789, "c": 11.845}, "sites": [["Mg", "2a", 0, 0, 0], ["Hg", "2b", 0, 0, 0.5], ["Zn", "4d", 0, 0.5, 0.25], ["Se", "8i", 0.2421, 0.2421, 0.1352]], "relaxed_in": "r²SCAN+rVV10", "starting_structure": "a calculated one from the Alexandria database"}, "values": {"host_band_gap_eV": 1.98, "stable_charges": [0], "transition_levels": []}, "ground_state": {"method": "r²SCAN+rVV10", "program": "our DFT code", "energy_above_hull_meV_per_atom": 29, "magnetic_order": "none"}, "notes_on_the_results": {"notes": ["VASP then ran HSE06 on two of the defect's structures and on the perfect cell, with the atoms held. Those are the states that were stable in r²SCAN or might become so, and the hybrid hasn't tested any other charge. The valence-band top is the perfect cell's highest level, moved by r²SCAN's step from its k-point to the true top, and the gap of 2.0 eV is HSE06's by our DFT code. These values leave out spin–orbit coupling, which narrows the ground state's gap by 0.11 eV.", "The defect is neutral at every Fermi level, with no level found in the gap. No positive state was found to be stable in the gap (though the crossing (+2/0) lies only 0.09 eV inside the valence band). No negative state was found to be stable in the gap.", "Counting from the valence-band top, the study from r²SCAN+rVV10's energies, in the same gap, has no level in the gap.", "At a charge of 0, it has 4 Se at 2.46 Å, where Mg had 4 Se at 2.55 Å."], "on_the_method": {"known_error": "This sort of defect wasn't checked systematically, but donors' levels deeper than 0.1 eV were 0.3 eV from measured ones on average, and anion vacancies' 0.5 eV."}}, "run_times": {"this_property": ["Our DFT code, r²SCAN single point, 2 runs (8 atoms): 5 s (75 k-points) and 17 s (200 k-points) on 4 vCPUs (AMD EPYC).", "Our DFT code, r²SCAN single point with band energies, 2 runs (8 atoms, 75 k-points): 11 s (bands at 3 k-points) and 13 s (bands at 49 k-points) on 4 vCPUs (AMD EPYC).", "Our DFT code, HSE06 single point (8 atoms, 75 k-points): 39 s on 16 vCPUs (AMD EPYC).", "Our DFT code, r²SCAN single point with band energies (8 atoms, 5×5×5 k-mesh, bands at 4 k-points): 11 s on 4 vCPUs (AMD EPYC).", "Our DFT code, r²SCAN DFPT Γ-point phonons, permittivity and Born charges with their ground state (8 atoms, 147 k-points, further k-points of its own for the field's response): 54 s on 16 vCPUs (AMD EPYC).", "pydefect, finite-size charge corrections, 15 runs: 2 to 4 s each on 4 vCPUs (AMD EPYC), summing to 51 s.", "Its runs, timed or not, include those on the perfect crystal, and the semilocal search for the defect's structures."]}}